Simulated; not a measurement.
{"formula": "Ti3Ni2IrGa3", "space_group": "P-62m", "property": "magnetic ordering temperature, exchange couplings and magnons", "method": {"name": "r²SCAN linear response, with a classical Monte Carlo", "program": "The DFT code and UppASD 6.0.2"}, "notes": ["The spins are turned slightly, with all the electrons free to relax, and the energy is mapped on E = −Σ J e·e over pairs of unit vectors, so a positive J favours parallel spins.", "The Curie–Weiss temperature is much rougher than an ordering temperature, and can have the wrong sign where couplings compete.", "A coupling's neighbours are the number of such pairs that an atom of its first site has, on average.", "The values leave out spin–orbit coupling."], "caution": "Some of these results are doubtful; see the notes after them.", "values": {"curie_temperature_K": 63, "mean_field_temperature_K": 97, "curie_weiss_temperature_K": 97, "model_keeps_the_order": true, "magnon_bandwidth_meV": 165, "spin_wave_stiffness_meV_Å2": 255, "exchange_stiffness_pJ_per_m": 1.3, "mean_spins_with_what_they_induce_μB": {"Ti": 0.52}, "chief_couplings": [{"pair": "Ti–Ti", "distance_Å": 2.96, "neighbours": 2, "J_meV": 8.6}, {"pair": "Ti–Ti", "distance_Å": 3.83, "neighbours": 4, "J_meV": 0.8}, {"pair": "Ti–Ti", "distance_Å": 4.61, "neighbours": 2, "J_meV": -0.6}, {"pair": "Ti–Ti", "distance_Å": 4.84, "neighbours": 8, "J_meV": 0.37}, {"pair": "Ti–Ti", "distance_Å": 5.48, "neighbours": 4, "J_meV": 0.31}, {"pair": "Ti–Ti", "distance_Å": 5.91, "neighbours": 2, "J_meV": 0.6}]}, "structure": {"cell": {"a": 7.049, "c": 2.955}, "sites": [["Ti", "3f", 0.3778, 0, 0], ["Ni", "2d", "1/3", "2/3", 0.5], ["Ir", "1a", 0, 0, 0], ["Ga", "3g", 0.7003, 0, 0.5]], "relaxed_in": "r²SCAN", "starting_structure": "a calculated one from the Open Quantum Materials Database"}, "ground_state": {"method": "r²SCAN", "program": "dft", "energy_above_hull_meV_per_atom": 72, "magnetic_order": "ferromagnetic"}, "notes_on_the_results": {"notes": ["In this calculation it is a metal. The moment on Ni (0.25 μB) counts as induced, and not as a spin. Induced moments are by Hirshfeld's partitioning.", "All of one atom's couplings add up to: Ti +25.1 meV. The model fades them out between 12 and 24 Å, and each sum is of the faded ones, though the chief couplings are given whole.", "In the model this order is stable against every small turn, so no spiral, canting or other order lies lower.", "Moments this small change their size as they turn, which the model leaves out, so the temperatures may be wrong by a factor of two or more.", "The magnons are from linear spin-wave theory without anisotropy. Their stiffness is the geometric mean of three principal values that run from 210 to 390 meV Å². The higher magnons would be broadened by the electrons' spin flips. The model holds these small moments at a fixed size, so its magnons may be far off.", "The response is on a k-mesh of 833 points, with a smearing of 0.1 eV.", "A metal's distant couplings converge slowly. In our test on 142 metals of up to 16 atoms, by the force theorem, a k-mesh 1.5 times as fine, with the couplings faded out by 36 Å, changed the mean-field temperature by a median 1%. It changed those stiffnesses and magnon speeds that we would give as values by a median 3%, and one in ten by over 14%, and it reversed the order's stability against small turns in 9 of the metals.", "The remaining notes are on the crystal's structure and ground state.", "DFT often gives a metal weak moments that the real one lacks, so this one's may not be real."]}, "run_times": {"this_property": ["r²SCAN single point (9 atoms, 144 k-points, spin-polarised, light settings): 9 s on 4 vCPUs (AMD EPYC).", "r²SCAN single point with exchange couplings (9 atoms, 833 k-points, spin-polarised): 16 min on 16 vCPUs (Intel Xeon).", "UppASD, classical Heisenberg Monte Carlo temperature scan with the model's ground state and spin waves (3 spins and 2,046 couplings per cell, supercells of some thousands of spins): 8.4 min on 2 vCPUs (AMD EPYC).", "Together these used 4.6 vCPU-hours."]}}